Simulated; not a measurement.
{"fragment": "SiH2I2", "formula": "SiH2I2", "face": "δ-Ni₂Si(100)", "about": "Part of a network of reactions for the thermal atomic layer deposition of Ni2Si on itself. The slab was cut from the crystal at rev-vdW-DF2's lattice (a = 5.016, b = 3.715, c = 7.040 Å), and is 6.9 Å thick, with its lowest 44% of atoms held and Ni outermost. In rev-vdW-DF2 it had the lowest surface energy, by only 1 to 3%, of 57 endings of 9 low-index faces that aren't polar, each in its smallest cell, at chemical potentials midway between those of the film's equilibria with its two neighbouring solids. In rev-vdW-DF2's tests of this slab with Cl, CO and an adatom, a finer k-mesh than the energies' moved an energy of adsorption by up to 0.007 eV (0.5%), a wider cell (where the site was the same) by 0.009 eV (0.7%), and more held layers by 0.07 eV (5.0%), where the percentages are of those energies' mean size. The film is taken to be this form of the crystal, though it may grow in another, or be amorphous.", "method": "Plane-wave PAW DFT. rev-vdW-DF2 made the structures and vibrations, from starts that learned potentials proposed, and r²SCAN+rVV10, optB88-vdW and RPBE are single points on those structures. optB88-vdW is close kin to rev-vdW-DF2, so their agreement shows little, and RPBE has no dispersion, so it binds large fragments too weakly. A star marks what is adsorbed. Each fragment is alone in its cell on a clean face, where a film that grows is crowded and rough. Energies are electronic, with no zero-point energy unless they say so. The slab is Ni48Si24, with its lowest 32 atoms held, in a cell of 1.05 nm² by 25 Å, with a dipole correction. Its k-mesh is 2×2 shifted for structures and 3×3 for energies, which are extrapolated from a Gaussian smearing of 0.2 eV. Each energy had a search for lower electronic states. rev-vdW-DF2's also tested for a magnet, and the other methods have spin only where it found one. Free molecules and solids were relaxed in rev-vdW-DF2 too, in cells and meshes of their own, and each method has one cutoff for them and the slab. Atoms count as bonded within 1.22 times the sum of their covalent radii plus 0.1 Å, and hollows of different stacking aren't told apart. Wavenumbers are with the slab held still, so by the reduced mass the stretch of a bond to one of its atoms is too low, by up to about half where that atom is much the lighter.", "search": "The learned potential PET-MAD relaxed 112 starts, which were made by bringing the free molecule down onto the face, and as that could put its centre on the slab, 48 more that were docked. It then tried 64 changes to the lowest. Another learned potential relaxed 144 more starts. DFT relaxed 5 of the proposed structures.", "known_errors": ["Against 9 binding energies of H, O and small molecules on Ru, Rh and Ir, derived from measurements, the mean absolute error was 0.33 eV (29% of the mean size) in rev-vdW-DF2, 0.49 (43%) in r²SCAN+rVV10, 0.33 (29%) in optB88-vdW and 0.29 (25%) in RPBE. In rev-vdW-DF2, all of them were too strong. RPBE's error is mostly that of NH₃ and two alkanes, which it binds too weakly or not at all. In rev-vdW-DF2, 7 differences between them of over 0.2 eV (0.61 on average) were 25% off, and 100% had the right sign. So rev-vdW-DF2 missed our pass mark (0.2 eV and 25%, with differences under 50% off and 85% right in sign). Trends between faces are barely tested. No measured case had a halogen, a precursor or a large ligand, or was on Mo or a compound.", "A random 75 early fragments were searched again, about three times as hard and from another seed. In rev-vdW-DF2 that found a state over 0.1 eV lower (3% of a mean formation energy) in 6 of them, by at most 0.8 eV. The larger ones among them had had about 50 to 65 starts on PET-MAD, where later ones have 112."], "first_starts_that_became_something_else_on_PET-MAD": {"SiHI2* + H*": 39, "SiH2I* + I*": 7, "SiHI* + H* + I*": 5, "SiH* + H* + 2 I*": 4, "others": 1}, "adsorption_energy_eV": {"reaction": "SiH2I2(g) → SiH2I2*", "rev-vdW-DF2": -2.64, "r²SCAN+rVV10": -2.85, "optB88-vdW": -2.52, "RPBE": -1.35, "range": "1.50 eV, 64% of their mean size (0.33 eV without RPBE)", "signs": "agree"}, "formation_energy_eV": {"reaction": "2 HI(g) + SiH4(g) → SiH2I2* + 2 H2(g)", "rev-vdW-DF2": -3.97, "r²SCAN+rVV10": -4.26, "optB88-vdW": -3.88, "RPBE": -2.57, "range": "1.69 eV, 46% of their mean size (0.38 eV without RPBE)", "signs": "agree"}, "desorption": {"about": "Whole, by detailed balance with an ideal gas, assuming that every collision sticks with no barrier, on 15 sites a nm². It may react sooner. The adsorbate's atoms vibrate harmonically on a rigid slab, with imaginary modes and those under 50 cm⁻¹ raised to that, which understates the entropy of what is loosely bound.", "°C": [200, 300, 400], "rev-vdW-DF2_zero_point_change_on_adsorbing_eV": -0.03, "free_energy_of_adsorption_at_10_Pa_eV": {"rev-vdW-DF2": [-1.29, -1.02, -0.74], "r²SCAN+rVV10": [-1.51, -1.23, -0.96], "optB88-vdW": [-1.17, -0.9, -0.63], "RPBE": [0.0, 0.27, 0.55]}, "log10_rate_constant_per_s": {"rev-vdW-DF2": [-10.1, -5.3, -2.0], "r²SCAN+rVV10": [-12.4, -7.2, -3.6], "optB88-vdW": [-8.8, -4.3, -1.1], "RPBE": [3.7, 6.0, 7.7], "range": [16.1, 13.2, 11.3], "range_without_RPBE": [3.6, 2.9, 2.5]}}, "in_rev-vdW-DF2": {"bonded": "I to 1 Ni; Si to 2 Ni; H to 1 Ni; I to 2 Ni", "bonds_to_the_slab_Å": {"I1–Ni(s)": [2.61], "Si2–Ni(s)": [2.22, 2.29], "H4–Ni(s)": [1.58], "I5–Ni(s)": [2.6, 2.62]}, "own_bonds_Å": {"I1–Si2": 2.6, "Si2–H3": 1.5, "Si2–H4": 1.73, "Si2–I5": 3.1}, "bader_charge_e": -0.06, "bader_charges_e": {"I1": -0.33, "Si2": 1.5, "H3": -0.62, "H4": -0.4, "I5": -0.21}, "work_function_eV": {"clean": 4.95, "with_it": 4.64}, "d_band_centre_of_the_bonded_atoms_when_clean_eV": -1.48, "largest_move_of_a_slab_atom_Å": 0.44, "wavenumbers_cm-1": "36 62 72 81 94 106 216 237 321 428 584 640 928 1554 2121", "poses_and_their_eV_above_it_on_the_structures_mesh": [["I to 1 Ni; Si to 2 Ni; H to 1 Ni; I to 2 Ni", 0.0], ["Si to 2 Ni; H to 1 Ni (×2); I to 2 Ni", 0.13]], "structure_Å": "I1 0.00 0.00 2.15; Si2 1.10 -2.31 1.65; H3 1.55 -2.69 3.03; H4 2.57 -1.59 1.08; I5 -1.79 -3.40 1.89; Ni(s) -0.63 0.39 -0.36; Ni(s) 2.08 -2.12 -0.32; Ni(s) 0.16 -3.78 0.19; Ni(s) -2.36 -1.64 0.06"}, "doubts": ["Some of these results are doubtful; see the notes after them."], "notes_on_the_results": {"doubts": ["In DFT 2 of its 5 starts didn't stay whole, and the lowest of those became SiHI2* + H*, so this minimum may be a high and short-lived one, whose energy is no guide to how strongly the face binds it."]}, "run_times": ["a search for a fragment's poses with the learned potential PET-MAD (77 atoms): 854 s on 16 vCPUs (Intel Xeon).", "relaxations with a learned potential, and not DFT (77 atoms): 16 s on one shared H100.", "rev-vdW-DF2 relaxation of a slab, 6 runs (72 to 77 atoms): 23 to 391 s each on 16 vCPUs (AMD EPYC, Intel Xeon).", "rev-vdW-DF2 single point on a slab, with a search for lower electronic states, 3 runs (72 to 77 atoms): 17 to 548 s each on 16 vCPUs (AMD EPYC, Intel Xeon).", "r²SCAN+rVV10 single point on a slab, with a search for lower electronic states, 2 runs (72 to 77 atoms): 100 to 128 s each on 16 vCPUs (AMD EPYC).", "optB88-vdW single point on a slab, with a search for lower electronic states, 2 runs (72 to 77 atoms): 37 s each on 16 vCPUs (AMD EPYC).", "RPBE single point on a slab, with a search for lower electronic states, 2 runs (72 to 77 atoms): 30 to 137 s each on 16 vCPUs (AMD EPYC, Intel Xeon).", "rev-vdW-DF2 force constants of an adsorbate by finite differences in the DFT code (77 atoms): 408 s on 16 vCPUs (AMD EPYC)."]}